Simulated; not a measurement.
{"film": "amorphous In–Ga–Zn oxide (In:Ga:Zn = 3:2:1)", "defect": "one H in an oxygen vacancy", "method": "Plane-wave PAW DFT in VASP 6.6.1, with the potentials In_d, Ga_d_GW, Zn, O and H, at 450 eV, in a periodic amorphous cell of about 72 metal atoms, made self-consistent at the one k-point (¼, ¼, ¼). Each run begins with a rough one in PBEsol, which in a charged cell gives a BRMIX warning, as it starts from neutral atoms. Every run is a single point at a structure that r²SCAN relaxed in our DFT code, in a cell that a learned potential had quenched. A defect's structure is a minimum from a search about one site. It needn't be the lowest there, nor its charge the stable one. The cell has one defect for about 100 O, and a uniform background cancels any charge. Its O are matched to the perfect film's by the least movement, which also names any vacant site, and a distance from the defect is from the nearest of that site and its H. r²SCAN and LAK are meta-GGAs, and HSE06 is a screened hybrid. A quadrupole coupling, as NMR sees it, is C_Q = eQV_zz/h, where V_zz is the largest principal value in size of the electric field gradient at the nucleus, with the atoms at rest and no spin. η is that tensor's asymmetry, from 0 to 1, and near 1 the sign of C_Q means little. Q is 2.85783 for ²H, −25.58 for ¹⁷O, 772 for ¹¹⁵In, 107 for ⁷¹Ga and 122 for ⁶⁷Zn, in mb (Pyykkö, Mol. Phys. 116, 1328, 2018), the last good to 8%. The cores are frozen, so their polarisation is left out. The atoms described are any H, any hydroxyl's O, the nearest metal to any H on metal and, where electrons are trapped, the nearby metal or pair of metals whose spheres gain most s electrons in r²SCAN. Beside an H, those must also match the metals that hold the electrons in our DFT code. If that leaves no O or no metal, the most changed one is added, which is that within 4 Å whose 1s level the defect moves most, up or down. In, Ga and Zn count as bonded to O within 2.65, 2.35 and 2.5 Å, and to H within 2.45, 2.2 and 2.25, and H to O within 1.3.", "film's_making": "The film is modelled by 8 cubic, periodic and stoichiometric cells of 174 atoms, with no surface and no hydrogen of their own. A learned potential cooled each from a melt, at 10 K/ps from 1,900 to 700 K, at no pressure. r²SCAN relaxed the cells to zero pressure, though a cube keeps a shear stress of about 1 GPa, and aged them: it put a vacancy (neutral, and +2) or a proton at each O, or a hydride beside each metal atom, relaxed, undid that and relaxed again, and kept any form that was over 0.04 eV lower with no O–O or metal–metal bond. A wider search can still find lower ones. A sputtered or ALD film isn't made so, and its structure may differ.", "known_errors": "Against PySCF's r²SCAN with all electrons in 11 small molecules, the gradients at In, Ga and Zn were on average 10 to 12% too small with the usual potentials, and 2 to 4% with semicore ones, which free the next s and p shells. With either they were about 4% too small at O, and 3% too large at H. In four cells of amorphous InGaZnO₄, semicore potentials raised In's by 10%, Ga's by 9% and Zn's by 4%. No value here is corrected for that. In five defects' cells with the usual potentials, a cutoff of 600 eV or four k-points moved an element's in r²SCAN by under 1% on average. No larger cell was tried, and no second code has repeated a film.", "lab_check": "Against seven measured couplings of Zn, Ga and O in crystalline oxides and hydroxides, r²SCAN's median miss was 20%, which misses our bar of 15%, LAK's 20% and HSE06's 18%. r²SCAN's were 20 to 26% too small at three Ga, 43% at the one Zn, and up to 17% too large at three O. With semicore potentials, which we tried afterwards, its median miss was 18%. We found none at In or H, or in a film.", "series": "Quadrupole couplings: single H atoms in oxygen vacancies in amorphous In–Ga–Zn oxide (In:Ga:Zn = 3:2:1)", "cell": {"name": "cell 5, site 117", "atoms_with_no_defect": "In36 Ga24 Zn12 O102", "side_Å": 12.98, "film's_density_g/cm³": 6.15}, "charge": "+1", "hydrogen_is": "H on metal", "metals_about_the_vacant_site_in_the_perfect_film": "In2GaZn", "atoms_within_4_Å_of_the_defect_or_described_below,_by_their_numbers_in_this_cell,_xyz_in_Å": "the vacant site: -0.29 0.35 0.51; H 173: 0.00 0.00 0.00; Ga 47: -0.96 -1.31 0.08; Zn 70: -1.73 1.48 -0.55; O 101: -0.42 2.54 0.54; In 35: 1.48 1.67 0.87; In 0: -1.05 -0.22 2.78; O 83: -2.04 -0.22 -1.44; O 113: 0.13 -1.88 1.66; O 85: -2.37 -0.95 1.35; O 76: 0.82 0.52 3.00; O 105: 0.54 0.68 -2.68; O 147: 2.75 0.05 1.05; O 172: 1.18 -2.25 -1.75; Ga 43: -1.08 -0.11 -3.07; Ga 37: 1.77 -0.74 -2.65; O 91: -1.36 -2.91 -0.68; O 171: -3.27 1.94 0.60; In 5: 1.96 -1.24 2.50; O 102: -2.58 1.24 3.10; In 34: -2.22 3.07 2.00; O 145: 2.53 2.62 -0.70; O 133: -1.58 2.72 -2.08; Ga 45: -3.84 0.39 1.89; O 162: 1.84 2.95 2.57; Ga 55: -0.36 -3.29 -2.21; Zn 62: 0.30 2.70 -2.93", "nuclei": [{"nucleus": "²H of atom 173", "is": "an H on metal", "neighbours_(and_how_many_O_each_metal_has)": "Ga at 1.62 Å (4 O), In at 2.40 Å (5 O); nearest O at 2.51 and 2.51 Å", "C_Q_MHz": {"r²SCAN": 0.065, "LAK": 0.068, "HSE06": 0.067}, "η": {"r²SCAN": 0.1, "LAK": 0.1, "HSE06": 0.09}}, {"nucleus": "¹⁷O of atom 76", "is": "the most changed O within 4 Å", "neighbours_(and_how_many_O_each_metal_has)": "In at 2.02 Å (5 O), In at 2.13 Å (6 O), In at 2.16 Å (5 O), In at 2.51 Å (5 O)", "from_the_defect_Å": 2.73, "in_the_perfect_film": "In at 2.04 Å (6 O), In at 2.07 Å (6 O), In at 2.10 Å (4 O)", "moved_from_there_Å": 0.44, "in_the_perfect_film_in_r²SCAN": {"C_Q_MHz": 5.29, "η": 0.64}, "C_Q_MHz": {"r²SCAN": 2.78, "LAK": 2.55, "HSE06": 2.98}, "η": {"r²SCAN": 0.64, "LAK": 0.71, "HSE06": 0.58}}, {"nucleus": "⁷¹Ga of atom 47", "is": "the nearest metal to an H on metal", "neighbours": "O at 1.82, 1.93, 2.00 and 2.15 Å; H at 1.62 Å; nearest metal In at 2.92 Å", "from_the_defect_Å": 1.62, "in_the_perfect_film": "O at 1.83, 1.90, 1.94, 2.02 and 2.08 Å; nearest metal In at 2.80 Å", "moved_from_there_Å": 0.08, "in_the_perfect_film_in_r²SCAN": {"C_Q_MHz": -28.6, "η": 0.32}, "C_Q_MHz": {"r²SCAN": -29.4, "LAK": -29.7, "HSE06": -30.4}, "η": {"r²SCAN": 0.17, "LAK": 0.16, "HSE06": 0.17}}], "other_atoms_within_4_Å": {"columns": "the atom (and its neighbours), its distance from the defect in Å, C_Q in MHz in the perfect film in r²SCAN, the same here in r²SCAN, LAK and HSE06, and η here in r²SCAN", "rows": ["Zn 70 (4 O, was 5 O) 2.12 -12.2 18.0 18.3 18.2 0.63", "O 101 (In3Zn, was In3Zn2) 2.19 -2.88 -3.39 -3.16 -3.61 0.50", "In 35 (5 O and 1 H, was 5 O) 2.24 223 -231 -232 -247 0.58", "In 0 (5 O, was 6 O) 2.46 -209 -223 -222 -235 0.63", "O 83 (InGa2Zn) 2.51 2.83 1.77 1.69 1.91 0.97", "O 113 (In3Ga) 2.51 3.13 2.66 2.42 2.85 0.89", "O 85 (In2Ga2) 2.59 -2.22 -1.97 -1.90 -2.04 0.71", "O 105 (Ga2Zn) 2.82 5.71 5.97 5.57 6.14 0.24", "O 147 (In3) 2.94 4.70 4.60 4.10 4.95 0.26", "O 172 (InGa2) 3.09 -3.88 4.10 3.84 4.29 0.83", "Ga 43 (4 O) 3.26 7.2 8.9 8.9 9.5 0.49", "Ga 37 (4 O) 3.27 15.1 11.2 11.2 11.8 0.20", "O 91 (Ga2Zn) 3.29 5.74 5.56 5.22 5.78 0.20", "O 171 (In2GaZn) 3.38 -1.95 1.60 1.43 1.71 0.85", "In 5 (5 O, was 4 O) 3.40 -241 317 310 336 0.93", "O 102 (In2GaZn) 3.57 2.80 2.63 2.53 2.70 0.34", "In 34 (6 O) 3.66 283 261 258 272 0.57", "O 145 (In2Ga) 3.71 4.34 4.46 4.09 4.70 0.67", "O 133 (In2Zn2) 3.75 -1.81 -1.71 -1.61 -1.79 0.46", "Ga 45 (6 O) 3.81 16.0 16.5 16.7 17.0 0.55", "O 162 (In2GaZn) 3.94 -3.89 -3.77 -3.61 -3.86 0.22", "Ga 55 (5 O) 3.98 -11.1 -13.5 -13.6 -14.1 0.12", "Zn 62 (4 O) 4.00 22.8 21.8 22.1 22.1 0.17"]}, "run_times": ["r²SCAN ground state, with core levels and field gradients, in VASP, 2 runs (174 atoms): 596 to 655 s each on 16 vCPUs (Intel Xeon).", "LAK ground state, with core levels and field gradients, in VASP (174 atoms): 953 s on 16 vCPUs (AMD EPYC).", "HSE06 ground state, with core levels and field gradients, in VASP (174 atoms): 3,563 s on 16 vCPUs (AMD EPYC)."]}